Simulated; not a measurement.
{"formula": "MgPdAg", "space_group": "P6_3/mmc", "property": "Bader charges", "method": {"name": "r²SCAN, with Bader's analysis of the density", "program": "our DFT code", "known_error": "In our tests on over 100 crystals, our DFT code's and VASP's mean charges of an element differed by 0.01 e in the median, and by about 0.3 e at most, in perchlorates, where our DFT code's match a calculation with all the electrons."}, "notes": ["A Bader charge is not an oxidation state: in a salt it's usually smaller, and in an alloy it also counts how the atoms share the space.", "Our own script averages the atoms' charges, and gives any maximum of the density on a bond between two like atoms of a non-metal or metalloid to those atoms.", "Electrons between the atoms, as in an electride, count as an atom's unless the density has a maximum there."], "values": {"mean_charges_e": {"Mg": 1.58, "Pd": -1.16, "Ag": -0.42}, "mean_basin_volumes_Å3": {"Mg": 5.7, "Pd": 23.8, "Ag": 19.9}}, "structure": {"cell": {"a": 4.548, "c": 5.507}, "sites": [["Mg", "2c", "1/3", "2/3", 0.25], ["Pd", "2d", "1/3", "2/3", 0.75], ["Ag", "2a", 0, 0, 0]], "relaxed_in": "r²SCAN", "starting_structure": "a calculated one from the Alexandria database"}, "ground_state": {"method": "r²SCAN", "program": "our DFT code", "energy_above_hull_meV_per_atom": 81, "magnetic_order": "none"}, "run_times": {"this_property": ["Our DFT code, r²SCAN single point with Bader charges (6 atoms, 1,089 k-points): 24 s on 4 vCPUs (Intel Xeon)."]}}